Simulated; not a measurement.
{"formula": "FeB2", "space_group": "Pnma", "property": "band gap under pressure", "method": {"name": "r²SCAN, from cells of slightly less and more volume with the shape and atoms relaxed, at 0 K", "program": "dft", "known_error": "In our tests of r²SCAN on nine mostly stiff crystals without moments, the gap's dE/d ln V was on average 1.0 eV from the measured one and its dE/dP 7 meV per GPa, though a soft crystal's error per GPa can be many times that."}, "notes": ["The remaining notes are on the crystal's structure and ground state.", "r²SCAN puts the magnetic metals Cr, Fe and Co too low in energy beside many of their compounds, so one that has been made can seem unstable, most of all where that element is among its competing phases.", "In an intermetallic compound, boride, carbide or silicide of a transition metal, the gap in r²SCAN can be too wide as well as too narrow."], "caution": "Some of these results are doubtful; see the notes after them.", "structure": {"cell": {"a": 4.788, "b": 4.775, "c": 3.714}, "sites": [["Fe", "4c", 0.0194, 0.25, 0.1248], ["B", "8d", 0.1615, 0.0687, 0.607]], "relaxed_in": "r²SCAN", "starting_structure": "a calculated one from the Materials Project"}, "values": {"gap_slope_with_pressure_meV_per_GPa": -0.1, "gap_slope_with_log_volume_eV": 0.02, "least_direct_gap_slope_with_log_volume_eV": -0.59, "hydrostatic_bulk_modulus_GPa": 325}, "ground_state": {"method": "r²SCAN", "program": "dft", "energy_above_hull_meV_per_atom": 40, "band_gap_eV": 0.54, "magnetic_order": "none"}, "notes_on_the_results": {"notes": ["With 2% less and more volume (steps of 0.02 in ln V), and the shape and atoms relaxed, the pressure changes by +6.79 and −6.22 GPa, which is a bulk modulus of 325 GPa. Each 1% of volume changes a by 0.34%, b by 0.27% and c by 0.38%.", "The r²SCAN gap changes by −1 meV when squeezed and by 0 meV when stretched, so dE/d ln V is 0.02 eV and dE/dP is −0.1 meV per GPa.", "The least direct gap changes by +12 meV when squeezed and by −12 meV when stretched, so its dE/d ln V is −0.59 eV and its dE/dP is 1.8 meV per GPa.", "A slope of under 1 eV in the volume is within the method's error, so even its sign is unsure."]}, "run_times": {"this_property": ["r²SCAN relaxation in a fixed cell, 6 runs (12 atoms, 432 k-points): from 7 s (2 steps) to 10 s (4 steps) on 16 vCPUs (AMD EPYC), summing to 48 s.", "r²SCAN single point with band energies, 3 runs (12 atoms, 250 k-points): from 9 s (bands at 72 k-points) to 13 s (bands at 75 k-points) on 4 vCPUs (AMD EPYC), summing to 31 s.", "Together these used 15 vCPU-minutes."]}}